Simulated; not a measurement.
{"formula": "Mg6ZnVO8", "space_group": "P4/mmm", "property": "relaxed structure and formation energy", "method": {"name": "r²SCAN+U (U = 1 eV on V)", "program": "dft", "known_error": "On oxides and halides with a U in our tests, it missed measured formation enthalpies by 0.03 eV per atom and volumes by 1% on average. Its competing phases and elements may have used any of our builds. Put on one zero, their energies agreed within 0.13 meV per atom in nine of ten, but about one magnetic run in fifty ended in another state."}, "notes": ["A learned potential took the relaxation's first steps, and DFT finished it. No distortion of lower symmetry was looked for, except any that an order of spins or orbitals brings, so the crystal may be unstable against one.", "The hull is built from a list of measured and predicted phases of these elements, in the same method. Most of those were relaxed by a learned potential and then loosely by DFT, which in a few left the potential's cell as it was.", "The energies of the metals with a U, and of O₂, F₂ and Cl₂, each have a shift that is fitted to measured formation enthalpies.", "A label such as Mg1 counts that element's sites, in the structure's order.", "The formation energy is relative to hcp Mg, hcp Zn, V's fitted energy and O₂'s fitted energy.", "In our tests on oxides, the gap in r²SCAN with a U missed measured ones by 0.5 eV on average, and was about as often too wide as too narrow.", "r²SCAN+U can choose the wrong magnetic order, or give one to a crystal that really has none."], "values": {"formation_energy_eV_per_atom": -2.744, "energy_above_hull_meV_per_atom": 53, "band_gap_eV": 1.45, "density_g_per_cm3": 4.27, "volume_Å3_per_atom": 9.49, "magnetic_order": "antiferromagnetic", "kind_of_order_is_decided_in_this_method": true, "net_moment_μB_per_formula_unit": 0.0, "dimensions_of_bonding": 3, "is_polar": false, "nearest_neighbours_Å": {"Zn–O": 2.09, "Mg–O": 2.11, "V–O": 2.12}, "neighbours": {"Mg1, Mg2 and Mg3": "6 O at 2.11 to 2.13 Å [MgO₆ octahedron]", "Zn": "6 O (2 at 2.09 and 4 at 2.12 Å) [ZnO₆ octahedron]", "V": "6 O (4 at 2.12 and 2 at 2.14 Å) [VO₆ octahedron]", "O1": "4 Mg (2 at 2.12 and 2 at 2.13 Å) and 2 V at 2.12 Å", "O2": "4 Mg (2 at 2.11 and 2 at 2.12 Å) and 2 Zn at 2.12 Å", "O3": "6 Mg at 2.12 Å", "O4": "1 Zn at 2.09 Å, 4 Mg at 2.12 Å and 1 V at 2.14 Å"}, "shortest_distances_of_other_pairs_Å": {"Mg–Mg": 2.99, "Mg–Zn": 2.99, "Mg–V": 2.99}, "lowest_mixture_of_other_formulas": [{"formula": "MgO", "space_group": "Fm-3m", "share_of_atoms": 0.75, "formation_energy_eV_per_atom": -3.047, "structure_is_from": "the Materials Project"}, {"formula": "ZnV2O4", "space_group": "I4_1/a", "share_of_atoms": 0.219, "formation_energy_eV_per_atom": -2.34, "structure_is_from": "the Materials Project"}, {"formula": "Zn", "share_of_atoms": 0.031}], "energy_above_that_mixture_meV_per_atom": 53}, "structure": {"cell": {"a": 4.234, "c": 8.466}, "sites": [["Mg", "1a", 0, 0, 0], ["Mg", "1b", 0, 0, 0.5], ["Mg", "4i", 0, 0.5, 0.2488], ["Zn", "1c", 0.5, 0.5, 0], ["V", "1d", 0.5, 0.5, 0.5], ["O", "2e", 0, 0.5, 0.5], ["O", "2f", 0, 0.5, 0], ["O", "2g", 0, 0, 0.2499], ["O", "2h", 0.5, 0.5, 0.2474]], "relaxed_in": "r²SCAN+U (U = 1 eV on V)", "before_relaxation": {"source": "a calculated one from the Materials Project", "space_group": "P4/mmm", "cell": {"a": 4.237, "c": 8.459}, "sites": [["Mg", "1a", 0, 0, 0], ["Mg", "1b", 0, 0, 0.5], ["Mg", "4i", 0, 0.5, 0.2494], ["Zn", "1c", 0.5, 0.5, 0], ["V", "1d", 0.5, 0.5, 0.5], ["O", "2e", 0, 0.5, 0.5], ["O", "2f", 0, 0.5, 0], ["O", "2g", 0, 0, 0.2501], ["O", "2h", 0.5, 0.5, 0.248]]}}, "notes_on_the_results": {"notes": ["Through its 6 O, Mg1 shares edges with 8 Mg and 4 Zn, and corners with 6 Mg (Mg–O–Mg 180°). Through its 6 O, Mg2 shares edges with 8 Mg and 4 V, and corners with 6 Mg (Mg–O–Mg 180°). Through its 6 O, Mg3 shares edges with 8 Mg, 2 Zn and 2 V, and corners with 6 Mg (Mg–O–Mg 179 to 180°). Through its 6 O, Zn shares edges with 12 Mg, and corners with 4 Zn (Zn–O–Zn 180°) and 2 V. Through its 6 O, V shares edges with 12 Mg, and corners with 2 Zn and 4 V (V–O–V 180°).", "Occupations of the d shells' natural orbitals, out of 1 for each spin, with U = 1 eV on V: V, majority 0.99 × 3, 0.16 × 2 and minority 0.14, 0.13, 0.06 × 3.", "Whether the band gap is direct is left open, since the calculated cell, of 32 atoms, is nearly 16 copies of a smaller one, whose bands it folds together."]}, "run_times": {"relaxation_and_ground_state": ["The learned potential PET-OMat, first guess at the structure, which DFT may not use (16 atoms): 8 s on 4 vCPUs (AMD EPYC).", "r²SCAN+U single point, 9 runs: from 6 s (16 atoms, 72 k-points, light settings) to 20 s (16 atoms, 294 k-points, spin-polarised) on 4 vCPUs (AMD EPYC), summing to 2.3 min.", "r²SCAN+U single point, 4 runs (spin-polarised): from 7 s (32 atoms, 54 k-points, light settings) to 13 s (16 atoms, 512 k-points) on 16 vCPUs (AMD EPYC), summing to 38 s.", "r²SCAN+U relaxation, 2 runs (spin-polarised, 5 steps): 12 s (16 atoms, 128 k-points) and 19 s (32 atoms, 147 k-points) on 16 vCPUs (AMD EPYC).", "r²SCAN+U single point with band energies, 2 runs (32 atoms, 147 k-points, spin-polarised): 17 s (bands at 40 k-points) and 18 s (bands at 14 k-points) on 16 vCPUs (AMD EPYC).", "Together these used 37 vCPU-minutes."]}}